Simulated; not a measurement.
{"formula": "HgGeAsBr", "space_group": "P3m1", "property": "orbital make-up of the electronic states", "method": {"name": "r²SCAN+rVV10, with Löwdin's projections of the states", "program": "our DFT code", "known_error": "In our tests on 61 crystals, our DFT code and VASP agreed within 0.05 eV on a centre and 1 point on a share nine times in ten, but another choice of orbitals often changes a share by 10 to 60% of itself, and typically moves a centre by 0.1 eV, or by 0.3 for an early metal's d and 0.7 for a metal's p."}, "notes": ["Our DFT code projects the states on free atoms' orbitals, made orthogonal by Löwdin's method, and our own script averages over energy, so counts and shares are approximate.", "A shell's centre is the mean energy of the middle 80% of its filled states, over all its element's atoms, and its marks are the means around their 10% and 90% points. Its count includes its share of the bonds, so a formally empty shell has one too.", "Energies are from the valence-band top, and states are counted down to −17 eV. A shell may have gaps between its marks, so its centre is a mean and needn't be a level. Weight in a distant band can pull a mark far out, and the centre too.", "The shares of the highest filled and the lowest empty state are means over any states that are degenerate with them. Those within 0.3 eV can differ, since a flatter band nearby can outweigh that state.", "The rest of the states lies in shells that aren't named, such as most elements' outer s, or in no orbital, as between the atoms. Most metals' empty p shells aren't projected on, so their neighbours' counts and shares take in part of that weight.", "These states are calculated without spin–orbit coupling, which would split Br 4p and Hg 5d.", "The remaining notes are on the crystal's structure and ground state.", "The gap in r²SCAN+rVV10 is typically 20 to 30% too narrow, by our tests."], "structure": {"cell": {"a": 3.808, "c": 8.531}, "sites": [["Hg", "1a", 0, 0, 0], ["Ge", "1a", 0, 0, 0.2944], ["As", "1b", "1/3", "2/3", 0.4234], ["Br", "1c", "2/3", "1/3", 0.7927]], "relaxed_in": "r²SCAN+rVV10", "starting_structure": "a calculated one from the Alexandria database"}, "values": {"filled_shells": {"Hg 5d": {"electrons_per_atom": 9.9, "centre_eV": -6.67, "lower_mark_eV": -7.2, "upper_mark_eV": -5.8}, "Ge 4s": {"electrons_per_atom": 1.4, "centre_eV": -8.66, "lower_mark_eV": -12.3, "upper_mark_eV": -4.6}, "Ge 4p": {"electrons_per_atom": 2.7, "centre_eV": null, "lower_mark_eV": null, "upper_mark_eV": -0.9}, "As 4s": {"electrons_per_atom": 1.7, "centre_eV": -10.02, "lower_mark_eV": -12.5, "upper_mark_eV": -3.4}, "As 4p": {"electrons_per_atom": 3.3, "centre_eV": -2.5, "lower_mark_eV": null, "upper_mark_eV": -0.7}, "Br 4p": {"electrons_per_atom": 5.6, "centre_eV": -2.67, "lower_mark_eV": -5.3, "upper_mark_eV": -1.2}}, "shares_within_0.3_eV_of_the_valence_band_top_percent": {"As 4p": 34, "Br 4p": 31, "Ge 4p": 12, "As 4s": 4, "Hg 5d": 1, "the rest": 18}, "shares_within_0.3_eV_of_the_conduction_band_bottom_percent": {"As 4p": 31, "Ge 4s": 21, "Br 4p": 8, "Ge 4p": 7, "As 4s": 2, "Hg 5d": 1, "the rest": 30}, "shares_of_the_highest_filled_state_percent": {"Br 4p": 34, "As 4p": 32, "Ge 4p": 10, "As 4s": 4, "the rest": 19}, "shares_of_the_lowest_empty_state_percent": {"As 4p": 35, "Ge 4s": 22, "Br 4p": 7, "Ge 4p": 7, "As 4s": 2, "Hg 5d": 1, "the rest": 26}}, "ground_state": {"method": "r²SCAN+rVV10", "program": "our DFT code", "energy_above_hull_meV_per_atom": 64, "magnetic_order": "none"}, "notes_on_the_results": {"notes": ["Part of Ge 4p lies far down, among the s bands, which pull its lower mark down to −9.8 eV, and can pull its centre too, which comes out at −3.47 eV, so neither is given as a value.", "Part of As 4p lies far down, among the s bands, which pull its lower mark down to −7.2 eV, so that isn't given as a value."]}, "run_times": {"this_property": ["Our DFT code, r²SCAN+rVV10 single point with density of states (4 atoms, 192 k-points, 2,023-point k-mesh for the density of states): 31 s on 4 vCPUs (Intel Xeon)."]}}